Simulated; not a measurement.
{"formula": "AuIn2", "space_group": "P2_1/m", "property": "relaxed structure and formation energy", "method": {"name": "r²SCAN", "program": "dft", "known_error": "On alloys and other crystals with few anions or none in our tests, it missed measured formation enthalpies by 0.05 eV per atom and volumes by 1.5% on average. Its competing phases and elements may have used any of our builds. Put on one zero, their energies agreed within 0.13 meV per atom in nine of ten, but about one magnetic run in fifty ended in another state."}, "notes": ["A learned potential took the relaxation's first steps, and DFT finished it. No distortion of lower symmetry was looked for, except any that an order of spins or orbitals brings, so the crystal may be unstable against one.", "The values with spin–orbit coupling rest on a further run, with no atom moved. All the others leave it out.", "The hull is built from a list of measured and predicted phases of these elements, in the same method. Most of those were relaxed by a learned potential and then loosely by DFT, which in a few left the potential's cell as it was.", "In our tests the cohesive energies of 22 transition metals missed by 0.4 eV per atom on average, and a compound carries its elements' errors in proportion.", "The states at the Fermi level are averaged over about 0.1 eV.", "A label such as Au1 counts that element's sites, in the structure's order.", "The formation energy is relative to fcc Au and tetragonal In."], "caution": "Some of these results are doubtful; see the notes after them.", "structure": {"cell": {"a": 7.524, "b": 4.174, "c": 8.59, "beta": 90.62}, "sites": [["Au", "2e", 0.2532, 0.25, 0.3656], ["Au", "2e", 0.758, 0.25, 0.1319], ["In", "2e", 0.3669, 0.25, 0.0629], ["In", "2e", 0.4586, 0.25, 0.662], ["In", "2e", 0.8645, 0.25, 0.4382], ["In", "2e", 0.9577, 0.25, 0.8385]], "relaxed_in": "r²SCAN", "before_relaxation": {"source": "a calculated one from the Materials Cloud three-dimensional crystals database, as copied in the data set Massive Atomic Diversity", "space_group": "P2_1/m", "cell": {"a": 7.38, "b": 4.115, "c": 8.642, "beta": 90.37}, "sites": [["Au", "2e", 0.2486, 0.25, 0.3615], ["Au", "2e", 0.7506, 0.25, 0.1374], ["In", "2e", 0.3622, 0.25, 0.0615], ["In", "2e", 0.4601, 0.25, 0.66], ["In", "2e", 0.8612, 0.25, 0.4392], ["In", "2e", 0.9597, 0.25, 0.84]]}}, "values": {"formation_energy_eV_per_atom": -0.198, "energy_above_hull_meV_per_atom": 114, "cohesive_energy_eV_per_atom": 2.94, "band_gap_eV": 0.0, "states_at_fermi_level_per_eV_per_atom": 0.38, "unenhanced_sommerfeld_coefficient_mJ_per_K2_per_mol_of_atoms": 0.91, "density_g_per_cm3": 10.5, "volume_Å3_per_atom": 22.48, "magnetic_order": "none", "formation_energy_with_spin_orbit_eV_per_atom": -0.206, "band_gap_with_spin_orbit_eV": 0.0, "states_at_fermi_level_with_spin_orbit_per_eV_per_atom": 0.38, "dimensions_of_bonding": 3, "is_polar": false, "nearest_neighbours_Å": {"Au–In": 2.74}, "neighbours": {"Au1": "9 In at 2.75 to 3.14 Å", "Au2": "9 In at 2.74 to 3.20 Å", "In1": "4 Au (1 at 2.75, 2 at 2.83 and 1 at 3.00 Å) and 8 In at 3.10 to 3.61 Å [distorted cuboctahedron]", "In2": "5 Au (1 at 2.96, 2 at 3.02 and 2 at 3.20 Å) and 8 In at 3.31 to 3.63 Å", "In3": "4 Au (1 at 2.74, 2 at 2.83 and 1 at 3.00 Å) and 8 In at 3.10 to 3.63 Å [distorted cuboctahedron]", "In4": "5 Au (1 at 2.95, 2 at 3.00 and 2 at 3.14 Å) and 8 In at 3.33 to 3.61 Å"}, "lowest_mixture_of_other_formulas": [{"formula": "Au2In3", "space_group": "P6_3/mmc", "share_of_atoms": 0.667, "formation_energy_eV_per_atom": -0.297, "structure_is_from": "Alexandria"}, {"formula": "AuIn4", "space_group": "Ccce", "share_of_atoms": 0.333, "formation_energy_eV_per_atom": -0.163, "structure_is_from": "Alexandria"}], "energy_above_that_mixture_meV_per_atom": 54}, "measured": ["Measured on AuIn2 (Fm-3m): Sommerfeld coefficient 1.05 mJ/(K²·mol of atoms).", "Measured on In2Au (Fm-3m): band gap 0 eV (a metal, no gap).", "Measured on AuIn2 (Fm-3m): density 10.3 g/cm³.", "Measured on AuIn2 (Fm-3m): formation enthalpy -18 kcal/mol (298.15 K).", "Measured on AuIn2 (Fm-3m): formation enthalpy -18 kcal/mol, or -0.26 eV/atom (298.15 K).", "Measured on In2Au (Fm-3m): volume 22.91 Å³/atom (diffraction)."], "notes_on_the_results": {"notes": ["In a separate calculation of its elastic constants at 0 K, a strain lowered the structure's energy, so it came out mechanically unstable. These values are for it undistorted.", "The crystal lies 114 meV per atom above another structure of this formula, a measured one (COD 9009001) in space group Fm-3m. That structure has a formation energy of −0.312 eV per atom and 23.7 Å³ per atom, and is listed with 3 atoms in its primitive cell. On its own mesh of k-points, that structure's gap is zero in r²SCAN.", "No lower state came from starting with parallel spins."]}, "run_times": {"relaxation_and_ground_state": ["r²SCAN single point, 2 runs (12 atoms): 19 s (120 k-points, light settings) and 21 s (36 k-points, spin-polarised) on 4 vCPUs (AMD EPYC).", "r²SCAN single point, 2 runs (12 atoms, 120 k-points, spin-polarised, light settings): 11 to 12 s each on 16 vCPUs (AMD EPYC).", "r²SCAN relaxation, 2 runs (12 atoms): 22 s (144 k-points, 9 steps) and 28 s (336 k-points, 5 steps) on 16 vCPUs (AMD EPYC).", "r²SCAN single point with band energies (12 atoms, 168 k-points, bands at 244 k-points): 19 s on 16 vCPUs (AMD EPYC).", "r²SCAN single point with density of states (12 atoms, 72 k-points, 576-point k-mesh for the density of states): 15 s on 16 vCPUs (AMD EPYC).", "r²SCAN+SOC single point with density of states (12 atoms, 72 k-points, 576-point k-mesh for the density of states): 50 s on 16 vCPUs (AMD EPYC).", "Together these used 45 vCPU-minutes."]}}